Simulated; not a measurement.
{"material": "amorphous Ti₀.₆Y₀.₄O₁.₈ on monolayer WS₂", "family": "amorphous insulators on monolayer channels", "design": {"channel": "WS2", "host": "Ti", "guest": "Y", "share": 0.4, "nitrogen": 0}, "what": "one periodic stack of amorphous Ti₀.₆Y₀.₄O₁.₈ and monolayer WS₂, with two interfaces", "formula": "Ti24W12Y16H8O76S24", "method": "A stack is periodic, with one perfect trigonal prismatic sheet of 12 formula units between the two faces of a film of the insulator. The film was melted and quenched alone by the learned potential PET-MAD, with every mass set to 25 u, and four hydrogens on each face, which extra anions balance (two H₂O in an oxide). Restraints kept it within 21 Å, the anions apart, and each hydrogen on an anion near its face. That potential, with D3's dispersion, laid the sheet on the film and set the stack's height. Then r²SCAN+rVV10 relaxed its atoms for up to about eight steps at Γ, and r²SCAN at one other k-point lined up the sheet and the film's middle by the potentials at their atoms. The insulator's edges are medians over 6 cells of the glass alone, which PET-MAD quenched and r²SCAN relaxed. They are from PBE0 with 1/ε∞ of exact exchange, in one snapshot of PET-MAD's zero-point and 300 K vibrations. The sheet is cut from the 2H crystal, as r²SCAN+rVV10 relaxes that. Its edges are the free sheet's in HSE06, each moved as spin–orbit coupling moves r²SCAN's. The code is our DFT code, but for the crystal, the spin–orbit shifts and the glass's ε∞, which are VASP's.", "check_against_measurements": {"summary": "This method failed its check, against 20 barriers for holes by photoemission on MoS₂ and WS₂ of one or more layers. A change of insulator was 1.31 eV off (root mean square), where 0.5 was allowed and predicting no change gives 1.28. The values were 1.0 eV off, and the worst, one each of TiO₂ and ZnO, 2.5 eV. Three changes of channel on silica were 0.95 eV off, against 0.57. Six conduction edges by internal photoemission were from 0.4 eV too low to 1.4 eV too high. These figures are from before hydrogen was tethered to the anions in the melt. The channel's gap, which the barrier for electrons subtracts, is unchecked, as are the density, the permittivity and the bonds.", "properties": {}}, "caveats": ["The barriers rest on the dipoles of the film's faces, which the potential and the assumed amount of hydrogen set, and the standard errors leave that out. The potential feels no long-range field, and nothing keeps a film unpolarised. So a stack's barriers are for the film's middle, between faces whose own can differ by 2 eV. An insulator that is grown on a sheet may meet it quite differently, and its screening of the sheet's gap isn't included.", "A stack has a gap if r²SCAN gives it over 0.3 eV at its one k-point. The others are averaged in, and the mean is unsound if they are the majority.", "By our own rule, a cell is partly crystallised if its cations' strongest Bragg peak is over half a perfect crystal's. Glassy ones have 0.15 to 0.4 of it, and some lie between.", "The hybrid's gaps of these glasses can miss those of real films by about 2 eV either way. Silica's is 9.9 eV against a measured 8.9 (Afanas'ev and Stesmans, 2000).", "The quick quench leaves defects in some films, such as molecules of water, or silicon with under four anions."], "this_stack": {"electron_barrier_ev": 1.126, "hole_barrier_ev": 1.87, "r2scan_gap_at_one_k_point_ev": 2.4}, "mean_of_all_stacks": {"electron_barrier_ev": 1.082, "hole_barrier_ev": 1.915, "percent_with_a_gap": 100.0}, "partly_crystallised": false, "strongest_bragg_peak_of_the_cations": 0.19, "closest_pair_across_without_hydrogen": {"atoms": "S–O", "angstrom": 2.84}, "hydrogens_on_no_anion": 0, "oxygens_with_two_or_more_hydrogens": 0, "quench_ps": 14.7, "structure_from_learned_potential": {"lattice_angstrom": [[10.97, 0.0, 0.0], [-5.485, 9.5, 0.0], [0.0, 0.0, 23.24]], "sites_fractional": [["W", 0.1639, 0.6674, 0.0597], ["S", 0.8283, 0.3336, 0.9929], ["S", 0.8307, 0.3348, 0.127], ["W", 0.3293, 0.0001, 0.0608], ["S", 0.9964, 0.667, 0.9924], ["S", 0.9964, 0.6664, 0.1259], ["W", 0.1633, 0.1683, 0.0595], ["S", 0.8292, 0.8335, 0.9931], ["S", 0.8322, 0.8364, 0.1271], ["W", 0.3304, 0.5019, 0.0601], ["S", 0.9968, 0.1673, 0.9915], ["S", 0.9978, 0.1684, 0.1268], ["W", 0.4968, 0.8344, 0.0609], ["S", 0.1641, 0.5014, 0.9923], ["S", 0.1628, 0.5008, 0.127], ["W", 0.4969, 0.335, 0.0611], ["S", 0.1646, 0.0012, 0.9925], ["S", 0.1618, 0.001, 0.126], ["W", 0.6634, 0.6687, 0.0613], ["S", 0.332, 0.3352, 0.9931], ["S", 0.3295, 0.3354, 0.1269], ["W", 0.8309, 0.0023, 0.0597], ["S", 0.4981, 0.669, 0.9935], ["S", 0.4964, 0.668, 0.1282], ["W", 0.663, 0.1674, 0.0608], ["S", 0.3313, 0.8352, 0.9932], ["S", 0.3289, 0.8335, 0.1277], ["W", 0.8294, 0.5007, 0.0599], ["S", 0.4952, 0.1666, 0.9947], ["S", 0.4961, 0.1676, 0.1284], ["W", 0.9971, 0.8342, 0.0594], ["S", 0.6627, 0.5032, 0.9945], ["S", 0.6645, 0.5021, 0.1281], ["W", 0.9969, 0.3338, 0.0594], ["S", 0.6621, 0.0011, 0.9935], ["S", 0.6647, 0.0019, 0.1274], ["O", 0.1, 0.6957, 0.6082], ["Y", 0.9754, 0.4603, 0.7615], ["Ti", 0.2545, 0.2823, 0.2856], ["O", 0.12, 0.8817, 0.5245], ["O", 0.5455, 0.3053, 0.6452], ["O", 0.9397, 0.6322, 0.7026], ["O", 0.1103, 0.1641, 0.7713], ["O", 0.6422, 0.1396, 0.5567], ["O", 0.6581, 0.8812, 0.7993], ["O", 0.4191, 0.3184, 0.8023], ["Y", 0.0811, 0.0542, 0.554], ["O", 0.265, 0.7995, 0.707], ["Ti", 0.7326, 0.2919, 0.5048], ["O", 0.0429, 0.8091, 0.2339], ["O", 0.9028, 0.4028, 0.3279], ["Ti", 0.6909, 0.1891, 0.7268], ["Y", 0.7989, 0.825, 0.643], ["O", 0.5844, 0.2453, 0.3389], ["O", 0.1239, 0.1766, 0.642], ["Ti", 0.018, 0.5325, 0.4443], ["Ti", 0.1332, 0.3525, 0.637], ["Ti", 0.0841, 0.0487, 0.7089], ["O", 0.2055, 0.6141, 0.2793], ["O", 0.7884, 0.447, 0.5489], ["Y", 0.0313, 0.6567, 0.303], ["O", 0.0903, 0.5848, 0.5151], ["O", 0.4866, 0.4673, 0.5268], ["Ti", 0.3311, 0.4554, 0.5008], ["O", 0.6348, 0.5946, 0.8341], ["Y", 0.6303, 0.6414, 0.3435], ["Ti", 0.4607, 0.9214, 0.6689], ["Ti", 0.4051, 0.1497, 0.7731], ["O", 0.0828, 0.4033, 0.4272], ["O", 0.9617, 0.0331, 0.4713], ["O", 0.8008, 0.5711, 0.3189], ["O", 0.5745, 0.8915, 0.2531], ["Y", 0.4148, 0.2646, 0.4015], ["Y", 0.4158, 0.0728, 0.5272], ["O", 0.8225, 0.3961, 0.4338], ["Y", 0.6959, 0.5603, 0.4883], ["O", 0.6385, 0.9393, 0.4536], ["O", 0.7311, 0.7479, 0.4423], ["Y", 0.8793, 0.0511, 0.7987], ["Ti", 0.7733, 0.921, 0.2734], ["O", 0.282, 0.5117, 0.597], ["Ti", 0.2659, 0.8315, 0.7887], ["O", 0.1243, 0.4306, 0.8241], ["Ti", 0.6142, 0.7065, 0.7802], ["Ti", 0.0041, 0.2283, 0.4655], ["O", 0.4096, 0.9173, 0.382], ["O", 0.7569, 0.8843, 0.3504], ["O", 0.3268, 0.4002, 0.427], ["O", 0.1245, 0.4217, 0.7061], ["O", 0.3279, 0.9949, 0.2619], ["O", 0.9138, 0.8955, 0.8507], ["Ti", 0.1313, 0.9885, 0.2799], ["Ti", 0.3661, 0.2466, 0.6429], ["O", 0.3839, 0.7821, 0.821], ["O", 0.7757, 0.1164, 0.2866], ["Ti", 0.626, 0.4171, 0.8261], ["Ti", 0.4441, 0.5848, 0.6557], ["O", 0.6134, 0.3352, 0.8944], ["Y", 0.522, 0.0275, 0.3064], ["O", 0.4486, 0.6091, 0.738], ["Y", 0.2962, 0.7144, 0.5634], ["O", 0.6698, 0.0586, 0.6625], ["O", 0.827, 0.2144, 0.7773], ["Ti", 0.792, 0.9299, 0.4284], ["Ti", 0.7911, 0.1283, 0.5935], ["Y", 0.1866, 0.8741, 0.427], ["O", 0.9498, 0.2838, 0.6163], ["O", 0.8134, 0.4968, 0.81], ["O", 0.8927, 0.1471, 0.3946], ["O", 0.0358, 0.9058, 0.6396], ["O", 0.6025, 0.2649, 0.7759], ["O", 0.7994, 0.3533, 0.6921], ["O", 0.8965, 0.9908, 0.7119], ["O", 0.1083, 0.3182, 0.3033], ["O", 0.2345, 0.1523, 0.3379], ["Y", 0.7487, 0.489, 0.6386], ["Y", 0.9141, 0.7255, 0.7958], ["O", 0.3796, 0.9405, 0.6086], ["O", 0.3079, 0.1601, 0.5749], ["O", 0.8701, 0.225, 0.5094], ["O", 0.3526, 0.8622, 0.4894], ["O", 0.3393, 0.39, 0.6754], ["O", 0.1381, 0.6505, 0.3892], ["Ti", 0.0936, 0.785, 0.675], ["O", 0.7037, 0.7438, 0.2569], ["O", 0.4073, 0.4471, 0.3107], ["O", 0.3726, 0.6404, 0.4873], ["O", 0.4858, 0.0333, 0.735], ["O", 0.0893, 0.8928, 0.7445], ["Y", 0.2686, 0.3903, 0.7706], ["O", 0.7516, 0.7221, 0.734], ["O", 0.0982, 0.6857, 0.8074], ["O", 0.1001, 0.8678, 0.3416], ["Ti", 0.7383, 0.4093, 0.3601], ["O", 0.8401, 0.6936, 0.5734], ["O", 0.9696, 0.9975, 0.2683], ["O", 0.3118, 0.0062, 0.8214], ["O", 0.2327, 0.1635, 0.2297], ["Ti", 0.4578, 0.8162, 0.4336], ["O", 0.301, 0.1249, 0.7053], ["O", 0.8368, 0.994, 0.5829], ["O", 0.4653, 0.6993, 0.377], ["O", 0.6079, 0.6043, 0.6375], ["O", 0.9462, 0.6652, 0.4612], ["O", 0.6245, 0.4709, 0.4013], ["O", 0.4711, 0.7661, 0.6394], ["O", 0.2939, 0.0864, 0.4537], ["O", 0.1491, 0.2816, 0.5216], ["Ti", 0.0, 0.7017, 0.5404], ["Ti", 0.921, 0.2448, 0.3274], ["Y", 0.2579, 0.5202, 0.3606], ["O", 0.5682, 0.2631, 0.4769], ["H", 0.3501, 0.05, 0.227], ["H", 0.2101, 0.5791, 0.2419], ["H", 0.9506, 0.7913, 0.2223], ["H", 0.51, 0.7959, 0.2419], ["H", 0.1521, 0.4945, 0.8563], ["H", 0.8765, 0.871, 0.8894], ["H", 0.487, 0.8406, 0.8181], ["H", 0.6943, 0.3321, 0.909]]}, "structure_after_r2scan": {"lattice_angstrom": [[10.97, 0.0, 0.0], [-5.485, 9.5, 0.0], [0.0, 0.0, 23.24]], "sites_fractional": [["W", 0.1031, 0.6722, 0.0566], ["S", 0.773, 0.3385, 0.991], ["S", 0.7698, 0.3389, 0.1246], ["W", 0.269, 0.0045, 0.0576], ["S", 0.9359, 0.6716, 0.9886], ["S", 0.9345, 0.6705, 0.1231], ["W", 0.1035, 0.1718, 0.0572], ["S", 0.7687, 0.8386, 0.9895], ["S", 0.771, 0.8405, 0.1243], ["W", 0.2704, 0.5061, 0.057], ["S", 0.9374, 0.1724, 0.9894], ["S", 0.9369, 0.1714, 0.1251], ["W", 0.4364, 0.8391, 0.0568], ["S", 0.1036, 0.5053, 0.9895], ["S", 0.104, 0.5066, 0.1248], ["W", 0.4365, 0.3391, 0.0575], ["S", 0.1041, 0.0059, 0.9892], ["S", 0.1017, 0.0043, 0.1242], ["W", 0.6029, 0.6722, 0.0576], ["S", 0.2703, 0.339, 0.9896], ["S", 0.2697, 0.3397, 0.1246], ["W", 0.7699, 0.0063, 0.0568], ["S", 0.4371, 0.6724, 0.9895], ["S", 0.4364, 0.6728, 0.125], ["W", 0.6027, 0.1717, 0.0569], ["S", 0.2698, 0.8391, 0.9892], ["S", 0.2695, 0.8377, 0.1247], ["W", 0.7684, 0.505, 0.0565], ["S", 0.4343, 0.1708, 0.9903], ["S", 0.437, 0.1718, 0.1247], ["W", 0.9366, 0.839, 0.0563], ["S", 0.6018, 0.5063, 0.9899], ["S", 0.6034, 0.5056, 0.1251], ["W", 0.9381, 0.3386, 0.0577], ["S", 0.603, 0.0057, 0.989], ["S", 0.603, 0.0061, 0.1243], ["O", 0.1192, 0.6988, 0.6098], ["Y", 0.9878, 0.4591, 0.7639], ["Ti", 0.276, 0.282, 0.2845], ["O", 0.1403, 0.8838, 0.5256], ["O", 0.561, 0.3036, 0.6488], ["O", 0.9528, 0.6319, 0.7037], ["O", 0.1259, 0.1633, 0.7722], ["O", 0.6579, 0.1372, 0.5579], ["O", 0.6735, 0.8842, 0.8011], ["O", 0.4379, 0.3231, 0.798], ["Y", 0.0969, 0.0528, 0.5559], ["O", 0.281, 0.8008, 0.709], ["Ti", 0.7488, 0.2885, 0.5058], ["O", 0.0742, 0.808, 0.2325], ["O", 0.9264, 0.4031, 0.3299], ["Ti", 0.7064, 0.1896, 0.7279], ["Y", 0.8126, 0.8225, 0.6441], ["O", 0.6072, 0.2426, 0.3393], ["O", 0.1396, 0.1764, 0.6434], ["Ti", 0.038, 0.5321, 0.4457], ["Ti", 0.1499, 0.3528, 0.6398], ["Ti", 0.0979, 0.047, 0.7096], ["O", 0.2307, 0.6164, 0.2819], ["O", 0.8012, 0.4421, 0.5504], ["Y", 0.0539, 0.6561, 0.3036], ["O", 0.108, 0.5846, 0.5172], ["O", 0.5057, 0.4666, 0.5271], ["Ti", 0.3488, 0.4512, 0.5], ["O", 0.6513, 0.5977, 0.8361], ["Y", 0.6506, 0.6394, 0.3441], ["Ti", 0.4787, 0.9212, 0.67], ["Ti", 0.4229, 0.1496, 0.7724], ["O", 0.1017, 0.4021, 0.4287], ["O", 0.9788, 0.0314, 0.4727], ["O", 0.8243, 0.5708, 0.3202], ["O", 0.6018, 0.8908, 0.2516], ["Y", 0.4357, 0.2617, 0.4003], ["Y", 0.4312, 0.0714, 0.5278], ["O", 0.8414, 0.3983, 0.4355], ["Y", 0.7147, 0.5559, 0.4882], ["O", 0.6574, 0.9345, 0.4552], ["O", 0.7531, 0.7449, 0.4421], ["Y", 0.8964, 0.0533, 0.7996], ["Ti", 0.7973, 0.9171, 0.2734], ["O", 0.2984, 0.5115, 0.6003], ["Ti", 0.2793, 0.8301, 0.7905], ["O", 0.1334, 0.4249, 0.8265], ["Ti", 0.6287, 0.7089, 0.7826], ["Ti", 0.0211, 0.2262, 0.4665], ["O", 0.4319, 0.9152, 0.3823], ["O", 0.7751, 0.8841, 0.3506], ["O", 0.3464, 0.3967, 0.4268], ["O", 0.139, 0.4214, 0.7086], ["O", 0.3578, 0.0017, 0.2625], ["O", 0.9237, 0.8927, 0.8516], ["Ti", 0.1579, 0.9884, 0.279], ["Ti", 0.3812, 0.2454, 0.6447], ["O", 0.3989, 0.7821, 0.8229], ["O", 0.8011, 0.1161, 0.2867], ["Ti", 0.637, 0.4182, 0.8268], ["Ti", 0.4596, 0.5829, 0.6584], ["O", 0.609, 0.3349, 0.8959], ["Y", 0.5478, 0.0253, 0.307], ["O", 0.4632, 0.6078, 0.7402], ["Y", 0.3132, 0.7124, 0.5645], ["O", 0.6867, 0.0593, 0.6635], ["O", 0.8424, 0.2142, 0.7781], ["Ti", 0.8105, 0.9265, 0.4289], ["Ti", 0.8083, 0.1281, 0.5946], ["Y", 0.2054, 0.8716, 0.4278], ["O", 0.9669, 0.2841, 0.6176], ["O", 0.8252, 0.4959, 0.8112], ["O", 0.912, 0.1459, 0.3957], ["O", 0.0512, 0.9058, 0.641], ["O", 0.6195, 0.2616, 0.7803], ["O", 0.8151, 0.3547, 0.6939], ["O", 0.9108, 0.9904, 0.7126], ["O", 0.1301, 0.3172, 0.3046], ["O", 0.2558, 0.1513, 0.3366], ["Y", 0.7644, 0.4881, 0.6394], ["Y", 0.9257, 0.7238, 0.7973], ["O", 0.3981, 0.9385, 0.6091], ["O", 0.3247, 0.1598, 0.5763], ["O", 0.8872, 0.2231, 0.5111], ["O", 0.3702, 0.8599, 0.4902], ["O", 0.3533, 0.3879, 0.6782], ["O", 0.1595, 0.6501, 0.3909], ["Ti", 0.1086, 0.7847, 0.677], ["O", 0.7266, 0.7393, 0.2579], ["O", 0.4277, 0.4464, 0.3106], ["O", 0.3861, 0.6351, 0.488], ["O", 0.5029, 0.037, 0.7345], ["O", 0.1012, 0.891, 0.746], ["Y", 0.2817, 0.3899, 0.773], ["O", 0.7654, 0.7248, 0.7358], ["O", 0.1113, 0.6843, 0.8084], ["O", 0.1253, 0.8676, 0.3411], ["Ti", 0.7602, 0.4082, 0.3608], ["O", 0.8581, 0.6929, 0.5742], ["O", 0.9931, 0.9923, 0.2682], ["O", 0.3284, 0.0074, 0.821], ["O", 0.2564, 0.1643, 0.2281], ["Ti", 0.4761, 0.8138, 0.4344], ["O", 0.3142, 0.1189, 0.7052], ["O", 0.8543, 0.9937, 0.5846], ["O", 0.4854, 0.6954, 0.3791], ["O", 0.623, 0.6005, 0.6396], ["O", 0.9675, 0.666, 0.4623], ["O", 0.6433, 0.4679, 0.401], ["O", 0.4909, 0.7662, 0.642], ["O", 0.3134, 0.0846, 0.4532], ["O", 0.1673, 0.28, 0.5219], ["Ti", 0.0196, 0.7036, 0.5415], ["Ti", 0.9429, 0.2441, 0.3284], ["Y", 0.2775, 0.5185, 0.3615], ["O", 0.5862, 0.2599, 0.4765], ["H", 0.3804, 0.0638, 0.2296], ["H", 0.2435, 0.5898, 0.2439], ["H", 0.9813, 0.7891, 0.2213], ["H", 0.5384, 0.7957, 0.2393], ["H", 0.1571, 0.4837, 0.8602], ["H", 0.8666, 0.8579, 0.8859], ["H", 0.5019, 0.8433, 0.8204], ["H", 0.6632, 0.2891, 0.9041]]}, "definitions": "The barrier for holes is the channel's valence edge less the insulator's, and that for electrons is the insulator's conduction edge less the channel's. By our own rule, the glass's valence edge passes over one filled level for every 20 anions, which in oxides usually puts it 0.2 to 0.7 eV under the highest, and with nitrogen can put it further. Its conduction edge passes over up to as many empty levels that are spread over fewer than ten atoms.", "run_times": ["r²SCAN and HSE06 on the channel in our DFT code, 2 runs (3 to 12 atoms): 22 to 28 s each on 16 vCPUs (AMD EPYC, Intel Xeon).", "melt, quench and vibrations of the glass with PET-MAD, 6 runs (98 atoms): 1,936 to 2,183 s each on 4 vCPUs (AMD EPYC).", "r²SCAN relaxation of the glass in our DFT code, 6 runs (98 atoms): 217 to 572 s each on 16 vCPUs (AMD EPYC, Intel Xeon).", "levels of the glass in our DFT code, once with HSE06 and twice with dielectric-dependent PBE0, 6 runs (98 atoms): 278 to 451 s each on 16 vCPUs (AMD EPYC).", "melt and quench of the film with PET-MAD, 16 runs (124 atoms): 1,839 to 3,782 s each on 4 vCPUs (AMD EPYC).", "relaxation of the sheet on the film with PET-MAD and D3, 16 runs (160 atoms): 332 to 733 s each on 4 vCPUs (AMD EPYC, Intel Xeon).", "r²SCAN+rVV10 relaxation of the stack in our DFT code, 16 runs (160 atoms): 65 to 120 s each on 16 vCPUs (AMD EPYC, Intel Xeon)."]}